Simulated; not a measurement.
{"formula": "Sr6YSc(BO3)6", "space_group": "R-3", "property": "surface energy and band edges", "of": {"face": "(1 1 -2 0)", "termination": "SrO, with Sr at 0.82 Å beneath it as cut"}, "method": {"name": "r²SCAN on a slab", "program": "dft"}, "notes": ["The cut isn't flat, but goes round some atoms.", "The cut breaks 27.5 Sr–O (2.52 to 2.95 Å) bonds per nm², for the two new faces together.", "The slab is bare and stoichiometric. A learned potential (PET-OMat) chose its cut and starting positions, from which r²SCAN relaxed it, with its middle held.", "The remaining notes are on the crystal's structure and ground state.", "The gap in r²SCAN is typically 20 to 30% too narrow, by our tests."], "caution": "Some of these results are doubtful; see the notes after them.", "structure": {"cell": {"a": 12.253, "c": 9.268}, "sites": [["Sr", "18f", 0.0428, 0.4697, 0.3093], ["Y", "3a", 0, 0, 0], ["Sc", "3b", 0, 0, 0.5], ["B", "18f", 0.0574, 0.1968, 0.2385], ["O", "18f", 0.0022, 0.2626, 0.1901], ["O", "18f", 0.0381, 0.8739, 0.147], ["O", "18f", 0.0499, 0.1641, 0.3829]], "relaxed_in": "r²SCAN", "starting_structure": "a measured one from the Crystallography Open Database", "slab": {"atoms": 64, "thickness_A": 12.3, "surface_cell": {"a": 7.72, "b": 9.27, "gamma": 66.4}}}, "values": {"surface_energy_J_per_m2": null, "ionisation_energy_eV": null, "electron_affinity_eV": null}, "ground_state": {"method": "r²SCAN", "program": "dft", "energy_above_hull_meV_per_atom": 0, "magnetic_order": "none"}, "notes_on_the_results": {"notes": ["More than 3.5 Å below the face, neighbouring atoms move 0.7 Å against each other as the slab relaxes, so it may no longer be a piece of this crystal. So its figures are unreliable, and none is given as a value."], "on_the_method": {"known_error": "None applies, since it gives no value."}}, "run_times": {"this_property": ["The learned potential PET-OMat, first guess at the structure, which DFT may not use (32 atoms): 12 s on 4 vCPUs (AMD EPYC).", "The learned potential PET-OMat, screening and relaxations of candidate slabs, 6 runs: from 10 s (at most 128 atoms) to 16 min (at most 128 atoms, 12 faces) on 16 vCPUs, summing to 47 min.", "r²SCAN relaxation in a fixed cell, 5 runs (cell with vacuum): from 35 s (64 atoms, 6 k-points, 7 steps) to 4.4 min (192 atoms, 6 k-points, 9 steps) on 16 vCPUs (AMD EPYC), summing to 12 min.", "r²SCAN single point, 10 runs: from 19 s (64 atoms, 24 k-points) to 3.9 min (96 atoms, 49 k-points, cell with vacuum) on 16 vCPUs (AMD EPYC), summing to 13 min.", "r²SCAN single point, 3 runs (32 atoms): from 23 s (30 k-points) to 24 s (36 k-points) on 4 vCPUs (AMD EPYC), summing to 71 s.", "r²SCAN single point with band energies, 2 runs (cell with vacuum): 5.1 min (192 atoms, 6 k-points, bands at 17 k-points) and 5.5 min (256 atoms, 3 k-points, bands at 11 k-points) on 16 vCPUs (AMD EPYC).", "r²SCAN single point with band energies (32 atoms, 3×3×3 k-mesh, bands at 1 k-point): 10 s on 4 vCPUs (AMD EPYC).", "HSE06 single point with band energies (32 atoms, 3×3×3 k-mesh, bands at 1 k-point): 22 s on 16 vCPUs (AMD EPYC).", "HSE06 single point (128 atoms, 2 k-points, cell with vacuum): 2.7 min on 16 vCPUs (AMD EPYC).", "Together these used 23 vCPU-hours.", "These runs were for 4 cuts of its faces together."]}}